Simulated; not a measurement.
{"formula": "MgCrF5", "space_group": "P2_12_12_1", "property": "Bader charges", "method": {"name": "r²SCAN+U (U = 1 eV on Cr), with Bader's analysis of the density", "program": "our DFT code", "known_error": "In our tests on over 100 crystals, our DFT code's and VASP's mean charges of an element differed by 0.01 e in the median, and by about 0.3 e at most, in perchlorates, where our DFT code's match a calculation with all the electrons."}, "notes": ["Sites are numbered by element in the order of the structure's list, and are given only where an element's atoms differ by 0.05 e or more.", "A Bader charge is not an oxidation state: in a salt it's usually smaller, and in an alloy it also counts how the atoms share the space.", "Our own script averages the atoms' charges, and gives any maximum of the density on a bond between two like atoms of a non-metal or metalloid to those atoms.", "The remaining notes are on the crystal's structure and ground state.", "In our tests on five chlorides and bromides, the gap in r²SCAN with a U was up to 1.5 eV too narrow. We have tested no fluoride, whose gap may be several eV too narrow.", "r²SCAN+U can choose the wrong magnetic order, or give one to a crystal that really has none."], "caution": "The crystal's structure or ground state is in some doubt; see the notes after the results.", "values": {"mean_charges_e": {"Mg": 1.8, "Cr": 2.08, "F": -0.78}, "charges_of_unlike_sites_e": {"F1": -0.76, "F2": -0.78, "F3": -0.76, "F4": -0.82, "F5": -0.76}, "mean_basin_volumes_Å3": {"Mg": 4.6, "Cr": 7.5, "F": 13.5}}, "structure": {"cell": {"a": 4.754, "b": 5.442, "c": 12.291}, "sites": [["Mg", "4a", 0.2451, 0.1604, 0.1128], ["Cr", "4a", 0.2414, 0.8487, 0.8974], ["F", "4a", 0.071, 0.5511, 0.8631], ["F", "4a", 0.0717, 0.8438, 0.0471], ["F", "4a", 0.0716, 0.5326, 0.6405], ["F", "4a", 0.0868, 0.8482, 0.4516], ["F", "4a", 0.1008, 0.1216, 0.2592]], "relaxed_in": "r²SCAN+U (U = 1 eV on Cr)", "starting_structure": "a guess, made by putting other elements into another crystal's structure, and relaxing or resizing it with learned potentials"}, "ground_state": {"method": "r²SCAN+U", "program": "our DFT code", "energy_above_hull_meV_per_atom": 43, "magnetic_order": "ferromagnetic", "kind_of_order_is_decided_in_this_method": false}, "notes_on_the_results": {"notes": ["The remaining notes are on the crystal's structure and ground state.", "The magnetic order is undecided, since the lowest states are too close to rank with confidence.", "The gap depends on the order: in r²SCAN+U and on the same k-points, another state, with opposed spins and no net moment, has a gap that is 0.09 eV wider."]}, "run_times": {"this_property": ["Our DFT code, r²SCAN+U single point with Bader charges (28 atoms, 120 k-points, spin-polarised): 1.7 min on 16 vCPUs (Intel Xeon)."]}}